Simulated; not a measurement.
{"formula": "Cd(N2H5)2(SO4)2", "space_group": "P-1", "property": "electric field gradients and quadrupole couplings", "method": {"name": "r²SCAN+rVV10", "program": "dft", "known_error": "In our tests on 74 crystals, 83 quadrupole couplings of various elements lay typically 10% from the measured ones, and within 25% four times in five, though small ones can be far off."}, "notes": ["The gradients are for atoms at rest. Vzz is the tensor's principal value of largest size. A coupling is the size of eQVzz/h, for the isotope's tabulated quadrupole moment Q (Stone, IAEA, INDC(NDS)-0833, 2021). A site's number counts its element's sites in the structure's order.", "Our tests had no ²H, and no ¹⁴N in a molecule. Where water or a CH₃, NH₃ or NH₄ group turns, a measured coupling is an average, and can be far smaller.", "The remaining notes are on the crystal's structure and ground state.", "The gap in r²SCAN+rVV10 is typically 20 to 30% too narrow, by our tests."], "caution": "The crystal's structure or ground state is in some doubt; see the notes after the results.", "structure": {"cell": {"a": 5.494, "b": 5.816, "c": 7.297, "alpha": 92.7, "beta": 103.32, "gamma": 99.73}, "sites": [["Cd", "1a", 0, 0, 0], ["N", "2i", 0.0792, 0.8178, 0.275], ["N", "2i", 0.2775, 0.6817, 0.2857], ["H", "2i", 0.08, 0.2954, 0.7113], ["H", "2i", 0.1368, 0.9282, 0.3962], ["H", "2i", 0.2332, 0.5628, 0.1694], ["H", "2i", 0.3029, 0.5975, 0.4096], ["H", "2i", 0.4439, 0.7973, 0.286], ["S", "2i", 0.3535, 0.731, 0.7774], ["O", "2i", 0.1523, 0.6935, 0.8852], ["O", "2i", 0.3091, 0.5236, 0.6391], ["O", "2i", 0.3346, 0.944, 0.6754], ["O", "2i", 0.3935, 0.2482, 0.0908]], "relaxed_in": "r²SCAN+rVV10", "starting_structure": "a measured one from the Crystallography Open Database"}, "values": {"sites": {"Cd": {"Vzz_1e21_V_per_m2": -9.76, "asymmetry": 0.47}, "N1": {"Vzz_1e21_V_per_m2": 10.4, "asymmetry": 0.8, "Vzz_axis": "towards a neighbouring N", "isotope": "14N", "quadrupole_coupling_size_MHz": 5.12, "highest_NQR_line_MHz": 4.86}, "N2": {"Vzz_1e21_V_per_m2": 6.69, "asymmetry": 0.13, "Vzz_axis": "towards a neighbouring N", "isotope": "14N", "quadrupole_coupling_size_MHz": 3.31, "highest_NQR_line_MHz": 2.59}, "H1": {"Vzz_1e21_V_per_m2": 2.82, "asymmetry": 0.16, "isotope": "2H", "quadrupole_coupling_size_MHz": 0.195, "highest_NQR_line_MHz": 0.154}, "H2": {"Vzz_1e21_V_per_m2": 3.22, "asymmetry": 0.15, "isotope": "2H", "quadrupole_coupling_size_MHz": 0.222, "highest_NQR_line_MHz": 0.175}, "H3": {"Vzz_1e21_V_per_m2": 3.02, "asymmetry": 0.08, "isotope": "2H", "quadrupole_coupling_size_MHz": 0.209, "highest_NQR_line_MHz": 0.16}, "H4": {"Vzz_1e21_V_per_m2": 2.39, "asymmetry": 0.05, "isotope": "2H", "quadrupole_coupling_size_MHz": 0.165, "highest_NQR_line_MHz": 0.126}, "H5": {"Vzz_1e21_V_per_m2": 2.44, "asymmetry": 0.06, "isotope": "2H", "quadrupole_coupling_size_MHz": 0.169, "highest_NQR_line_MHz": 0.129}, "S": {"Vzz_1e21_V_per_m2": 0.34, "asymmetry": 0.55, "isotope": "33S", "quadrupole_coupling_size_MHz": 0.565, "highest_NQR_line_MHz": 0.296}, "O1": {"Vzz_1e21_V_per_m2": 13.6, "asymmetry": 0.21, "isotope": "17O", "quadrupole_coupling_size_MHz": 8.44, "highest_NQR_line_MHz": 2.51}, "O2": {"Vzz_1e21_V_per_m2": 13.4, "asymmetry": 0.16, "isotope": "17O", "quadrupole_coupling_size_MHz": 8.29, "highest_NQR_line_MHz": 2.47}, "O3": {"Vzz_1e21_V_per_m2": 13.5, "asymmetry": 0.06, "isotope": "17O", "quadrupole_coupling_size_MHz": 8.36, "highest_NQR_line_MHz": 2.51}, "O4": {"Vzz_1e21_V_per_m2": 14.0, "asymmetry": 0.08, "isotope": "17O", "quadrupole_coupling_size_MHz": 8.64, "highest_NQR_line_MHz": 2.59}}}, "ground_state": {"method": "r²SCAN+rVV10", "program": "dft", "energy_above_hull_meV_per_atom": 98, "magnetic_order": "none"}, "notes_on_the_results": {"notes": ["By Löwdin's projections, N1's p orbital along the axis of Vzz holds 1.02 electrons, and the two across it 1.55 each on average; N2's p orbital along the axis of Vzz holds 1.10 electrons, and the two across it 1.43 each on average. These counts move charge from anions to cations, so they compare only between sites with like neighbours, and to about 0.03 electron. In our tests such counts followed large changes of a gradient, but not always those of about 10%.", "The remaining notes are on the crystal's structure and ground state.", "Learned potentials relaxed some other structures of this formula and put them higher, and DFT didn't calculate them, so one may still be lower."]}, "run_times": {"this_property": ["r²SCAN+rVV10 single point with electric field gradients (25 atoms, 196 k-points): 16 s on 16 vCPUs (AMD EPYC).", "r²SCAN+rVV10 single point (25 atoms, 196 k-points): 16 s on 16 vCPUs (AMD EPYC).", "Together these used 8.5 vCPU-minutes."]}}